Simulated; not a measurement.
{"formula": "AuAl", "space_group": "P2_1/m", "property": "surface energy and work function", "of": {"face": "(0 0 1)", "terminations": ["half a plane of Al, with Au at 1.01 Å beneath it as cut", "half a plane of Al, with Al at 0.90 Å and Au at 2.00 Å beneath it as cut"]}, "method": {"name": "r²SCAN on a slab", "program": "dft", "known_error": "In our r²SCAN tests, work functions were 0.2 eV too low on average and up to 0.7 (37 faces of 16 crystals), and five elements' mean surface energies within 21% of measurement; compounds' are untested."}, "notes": ["The surface stress is rough: in our test on one face of a metal, it went from 0.8 to 1.9 N/m with the mesh and the thickness.", "The cut leaves half of one plane on each side, and a face that ends in a whole plane can have very different values.", "The cut breaks 28.0 Au–Al (2.61 to 2.75 Å), 4.7 Al–Al (3.00 Å) and 4.7 Au–Au (3.07 Å) bonds per nm², for the two new faces together.", "The slab's two sides differ, so its energy and stress are their means, and any pair of numbers is in the order of the terminations.", "The slab is bare and stoichiometric. A learned potential (PET-OMat) chose its cut and starting positions, from which r²SCAN relaxed it, with its middle held. A reconstruction may have been missed, and no other thickness was tried.", "The values leave out spin–orbit coupling."], "values": {"mean_surface_energy_J_per_m2": 1.22, "work_function_eV": [4.44, 4.25], "mean_tensile_surface_stress_averaged_over_directions_N_per_m": 1.0, "outer_atoms_move_out_from_slab_middle_A": [{"Al": -0.56}, {"Al": -0.43}]}, "structure": {"cell": {"a": 6.339, "b": 3.378, "c": 6.403, "beta": 92.9}, "sites": [["Au", "2e", 0.1879, 0.25, 0.5068], ["Au", "2e", 0.3084, 0.25, 0.9769], ["Al", "2e", 0.5475, 0.25, 0.3212], ["Al", "2e", 0.9193, 0.25, 0.8196]], "relaxed_in": "r²SCAN", "starting_structure": "a calculated one from the Materials Project", "slab": {"atoms": 48, "thickness_A": 19.2, "surface_cell": {"a": 6.76, "b": 7.18, "gamma": 61.9}}}, "ground_state": {"method": "r²SCAN", "program": "dft", "energy_above_hull_meV_per_atom": 0, "magnetic_order": "none"}, "notes_on_the_results": {"notes": ["Another cut of this face gives 1.26 J/m², as the mean of its two sides."]}, "run_times": {"this_property": ["The learned potential PET-OMat, first guess at the structure, which DFT may not use (8 atoms): 8 s on 4 vCPUs (Intel Xeon).", "The learned potential PET-OMat, screening and relaxations of candidate slabs, 3 runs (at most 112 atoms): from 62 s (1 face) to 4.3 min (14 faces) on 16 vCPUs (AMD EPYC), summing to 7.2 min.", "r²SCAN relaxation in a fixed cell, 5 runs (cell with vacuum): from 60 s (24 atoms, 66 k-points, 5 steps) to 13 min (48 atoms, 36 k-points, 13 steps) on 16 vCPUs (AMD EPYC), summing to 23 min.", "r²SCAN single point, 10 runs: from 11 s (8 atoms, 1,584 k-points) to 3.0 min (48 atoms, 72 k-points, cell with vacuum) on 16 vCPUs, summing to 8.9 min.", "Together these used 10 vCPU-hours.", "These runs were for 5 cuts of its faces together."]}}